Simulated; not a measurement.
{"title": "On ZnF₂(110), Hhfac hands one hfac to one Zn atom, and leaves with one of the surface's halogen atoms", "sort": "barrier of a ligand exchange", "process": "A model of a step in thermal atomic layer etching. Materials and reagents are varied systematically, so this pair needn't be a known or workable etch.", "equation": "F* + Hhfac → hfac* + HF", "notation": "A star marks what is bound to the surface. Each gas is the one written molecule, though some would condense or form dimers, as those of Al and Ga do strongly. hfac is hexafluoroacetylacetonate.", "surface": "ZnF₂(110). The reacting atom is one of the top Zn atoms, chosen for its low coordination. It starts with 5 F as neighbours, of which no F is terminal. Only paths that hand the ligand to that atom were searched.", "series": [{"series": "On fluorides and fluorinated surfaces, Hhfac hands one hfac to a metal atom, and leaves with one of the surface's halogen atoms", "what_changes": "the surface", "here": "ZnF₂(110)"}, {"series": "On surfaces of ZnF₂, Hhfac hands one hfac to a metal atom, and leaves with one of the surface's halogen atoms", "what_changes": "the face or the site", "here": "ZnF₂(110)"}, {"series": "On the (110) face of a rutile difluoride, Hhfac hands one hfac to a metal atom, and leaves with one of the surface's halogen atoms", "what_changes": "the compound", "here": "ZnF₂"}, {"series": "On ZnF₂(110), HL hands one L to one Zn atom, and leaves with one of the surface's halogen atoms", "what_changes": "the ligand L", "here": "hfac"}], "method": {"slab": "The slab was cut from the crystal, at r²SCAN+rVV10's lattice, as a stoichiometric and nonpolar one whose ending the learned potential PET-MAD chose. Both its sides were relaxed in r²SCAN+rVV10 before its lowest atoms were held. For this record DFT relaxed all but the 40 held atoms of the slab's 144 (Zn₄₈F₉₆), in a periodic cell of 13.24 by 14.13 Å at 62° (1.65 nm²) that is 27.5 Å high.", "dft": "Plane-wave PAW DFT, with a cutoff of 570 eV (around which the plane waves fade out), the Γ point alone, Gaussian smearing of 0.02 eV and a dipole correction. Each gas is one molecule in a box, at the same cutoff. Structures were converged on r²SCAN+rVV10's own forces, to 0.03 eV/Å unless a doubt says otherwise, by our optimiser, in which a learned potential only chooses the next point. Each energy is then a single point with a search for lower electronic states, magnetic ones included. The values in HSE06-D3(BJ), rev-vdW-DF2, RPBE and ωB97M-V are such single points on r²SCAN+rVV10's structures, and not those methods' own minima or saddles. RPBE has no dispersion term, so can put a state that dispersion binds, as it does a large adsorbed molecule, far too high.", "search": "Paths were searched with the potential PET-MAD (PET-MAD-S 1.6, learned from r²SCAN without spin), with D3(BJ) added. From 32 choices of reacting atoms it relaxed 215 poses with the bonds half made, tried to climb from 44 of them to saddles, and drove the bonds from 20 other starts, and found 15 paths, repeats included. The choices were of these sorts: H goes to a bridging F that isn't bonded to that Zn atom; H goes to a bridging F of the same Zn atom. 5 of the lowest paths were then tried in DFT. The record gives one that runs downhill from the gas if there is one, and otherwise the lowest, preferring those without side reactions. A lower path, or another reaction altogether, may exist. Any barrier between the gas and the path's start wasn't searched for in DFT. Where a path's products lie above its saddle, it was ranked mostly by their energy in the potential. The potential also searched for deeper bound states, from about 30 starts in which the ligand had already passed. In r²SCAN+rVV10, none had a rise to the products over 0.1 eV above the path's largest.", "zero_point_terms": "They are harmonic, from the vibrations of 14 atoms at and around the reacting bonds, with all the others held. None is given for a value whose free molecule isn't wholly among those atoms.", "warnings": "The optimiser's points go through the program's interface for dynamics, which can warn of a trajectory's energy whenever the search jumps to an unrelated structure. A real change of electronic state at a given structure shows against its single point, and is then listed as a doubt."}, "known_errors": ["This sort missed our check against the temperatures at which chlorosilanes begin to exchange Cl for F on fluoride powders, which tests only an order. Over 14 cases, the path's highest point over the free reagent in r²SCAN+rVV10 put 16 of 22 like pairs (73%) in the measured order, where the mark was 75% and chance gives 50%. No other reagent or sort of surface was tested. Si(CH₃)₄, which doesn't react, lay above SiCl₄ on 5 of the 5 fluorides that have both values, where the mark was 5 of 6. No single step's measured barrier was found.", "A search with twice the effort and another seed led DFT to a highest saddle or a product over 0.1 eV lower in 8 of 28 repeated cases (by up to 1.19 eV), and to another sort of outcome in 3. On bare oxides alone, it found a lower one in 4 of 7. A finer k-mesh changed 14 cases' energies by 0.003 eV on average (0.4% of their mean size), and by at most 0.01.", "Molecules and crystals passed our check of the changes between like cases, against measured or tabulated enthalpies, which include the vibrations that these energies lack. r²SCAN+rVV10's mean errors, with their shares of the enthalpies' mean size, were 0.17 eV (5%) for 19 sublimations of halides, 0.10 eV (9%) for 13 gaseous dimers and adducts, 0.31 eV (33%) for 9 gas reactions that each exchange two to four F for Cl (half of it from InF₃ alone) and 0.33 eV (35%) for 4 reactions that form gaseous acetylacetonates. In the first two groups its values mostly lie above the enthalpies. On r²SCAN+rVV10's structures the four shares were 4, 8, 50 and 52% in HSE06-D3(BJ); 11, 10, 39 and 46% in rev-vdW-DF2; 43, 42, 41 and 53% in RPBE; 4, 5, 35 and 24% in ωB97M-V.", "Energies are electronic ones, extrapolated to no smearing, with no zero-point, thermal or entropy terms and no spin–orbit coupling. They hold for this slab and coverage, and the slab's size wasn't varied for this case."], "doubts": ["Some of these results are doubtful; see the notes after them."], "reacting_bonds": {"site_and_mechanism": "H goes to a bridging F that isn't bonded to that Zn atom", "bonds_to_form": ["O146–Zn43", "H145–F131"], "bonds_to_break": ["H145–O158"]}, "outcome": "No saddle was found on this path. The atoms were dragged into the product's bonding, and fell out of it when they were let go. So as far as it was followed, the step needs only the rise to the products apart. The rest of the way to the gas wasn't calculated.", "values": [{"quantity": "rise with no saddle", "definition": "The energy of the products apart less that of the adsorbed complex. r²SCAN+rVV10 found no saddle on the way. The other methods didn't test for one.", "eV": {"r²SCAN+rVV10": 1.3, "HSE06-D3(BJ)": 1.03, "rev-vdW-DF2": 1.11, "RPBE": 0.59, "ωB97M-V": 1.22}, "agreement": "The slab's 4 methods with dispersion span 0.27 eV, or 21% of r²SCAN+rVV10's value.", "zero_point_term_to_add_eV": {"r²SCAN+rVV10": -0.11}}, {"quantity": "largest rise", "definition": "Each method's own largest rise from one state to a later one, between the reactants and the products, among the states that it calculated. In r²SCAN+rVV10 it's from the adsorbed complex to the products apart.", "eV": {"r²SCAN+rVV10": 1.3, "HSE06-D3(BJ)": 1.03, "rev-vdW-DF2": 1.11, "RPBE": 1.02, "ωB97M-V": 1.22}, "agreement": "The slab's 4 methods with dispersion span 0.27 eV, or 21% of r²SCAN+rVV10's value.", "zero_point_term_to_add_eV": {"r²SCAN+rVV10": -0.11}}, {"quantity": "adsorption energy", "definition": "The energy of the adsorbed complex less that of the reactants apart. It's negative where the gas binds, before it reacts. Only places near the reacting sites were searched.", "eV": {"r²SCAN+rVV10": -1.46, "HSE06-D3(BJ)": -1.05, "rev-vdW-DF2": -1.0, "RPBE": 0.42, "ωB97M-V": -1.34}, "agreement": "The slab's 4 methods with dispersion agree on the sign, and span 0.46 eV, or 32% of r²SCAN+rVV10's value. RPBE, without dispersion, has the opposite sign to r²SCAN+rVV10."}, {"quantity": "reaction energy", "definition": "The energy of the products apart less that of the reactants apart. It's negative where the step releases energy. The surface after was relaxed from this path's end, and may not be in its lowest form.", "eV": {"r²SCAN+rVV10": -0.15, "HSE06-D3(BJ)": -0.02, "rev-vdW-DF2": 0.11, "RPBE": 1.02, "ωB97M-V": -0.12}, "agreement": "The slab's 4 methods with dispersion disagree on the sign, and span 0.26 eV, or 173% of r²SCAN+rVV10's value. RPBE, without dispersion, has the opposite sign to r²SCAN+rVV10."}, {"quantity": "reaction energy once the surface has settled", "definition": "The same equation's energy, with the surface after in the lowest form that a separate search found for the ligand on that atom. It was relaxed by DFT, at a cutoff of 570 eV throughout, and no path to it was calculated. This record's doubts don't cover that form.", "eV": {"r²SCAN+rVV10": -0.64, "rev-vdW-DF2": -0.26, "RPBE": 0.85, "HSE06-D3(BJ)": -0.39, "ωB97M-V": -0.58}, "agreement": "The slab's 4 methods with dispersion agree on the sign, and span 0.38 eV, or 59% of r²SCAN+rVV10's value. RPBE, without dispersion, has the opposite sign to r²SCAN+rVV10."}], "notes": ["DFT also converged a saddle of a proposed path, at -1.21 eV from the reactants apart, which isn't on the path that is given."], "states": {"about": "All of these are r²SCAN+rVV10's, unless a key names another method. An atom's number is its place in the cell, and a bonded neighbour is any atom within about 1.3 times the sum of the covalent radii, which at a saddle can be a mere contact. Energies count from the surface before the step, with any arriving gas far away. Stiff vibrations are the harmonic ones above 1300 cm⁻¹, of the atoms around the reacting bonds alone. A slab's gap and edges are those of the whole thin slab at its k-points, surface states and underside included, so they aren't the material's own. Where a molecule has no bound empty level, its LUMO is a state of its box. The dipole is the whole cell's, and is positive where its positive end is on top.", "in_order": [{"state": "the surface before the step", "is": "a minimum", "bonded_neighbours_Å": {"Zn43": "F87 1.96, F100 2.00, F97 2.00, F120 2.00, F123 2.00", "F131": "Zn24 1.93, Zn26 1.93"}, "bader_charges_e": {"Zn43": 1.52, "F131": -0.75}, "gap_eV": {"r²SCAN+rVV10": 3.8, "HSE06-D3(BJ)": 5.56}, "band_edges_from_the_vacuum_eV": {"r²SCAN+rVV10": {"highest_filled": -8.33, "lowest_empty": -4.53}, "HSE06-D3(BJ)": {"highest_filled": -9.63, "lowest_empty": -4.06}}, "dipole_e_Å": -0.01}, {"state": "the arriving gas", "is": "a molecule of C₅H₂O₂F₆", "lengths_Å": {"H145–O158": 1.01}, "stiff_vibrations_per_cm": [1388, 1543, 1665, 2895], "bonded_neighbours_Å": {"H145": "O158 1.01", "O146": "C147 1.23", "O158": "H145 1.01, C153 1.31"}, "bader_charges_e": {"H145": 0.65, "O146": -1.15, "O158": -1.16}, "homo_lumo_gap_eV": {"r²SCAN+rVV10": 3.76, "HSE06-D3(BJ)": 4.67}}, {"state": "the adsorbed complex", "is": "a minimum off the path, the lowest that was found with the gas whole, which may lie at another site", "energy_eV": -1.46, "lengths_Å": {"H145–O158": 1.01, "O146–Zn43": 2.1, "O158–Zn42": 2.33}, "stiff_vibrations_per_cm": [1340, 1512, 1598, 2977], "bonded_neighbours_Å": {"Zn42": "F83 1.98, F94 2.00, F117 2.01, F97 2.01, F120 2.02", "Zn43": "F87 2.00, F123 2.02, F100 2.03, F120 2.04, F97 2.04, O146 2.10", "H145": "O158 1.01", "O146": "C147 1.25, Zn43 2.10", "O158": "H145 1.01, C153 1.32"}, "bader_charges_e": {"Zn42": 1.52, "Zn43": 1.53, "H145": 0.66, "O146": -1.2, "O158": -1.18, "sum over the atoms from the gas": 0.04}, "gap_eV": {"r²SCAN+rVV10": 3.2, "HSE06-D3(BJ)": 4.48}, "dipole_e_Å": 0.48}, {"state": "the path's start", "is": "a minimum", "energy_eV": -1.41, "lengths_Å": {"O146–Zn43": 2.11, "H145–F131": 3.24, "H145–O158": 1.0}}, {"state": "the path's end", "is": "no minimum, but the point to which the atoms were dragged", "energy_eV": -0.19, "lengths_Å": {"O146–Zn43": 1.93, "H145–F131": 0.92, "H145–O158": 4.78}, "other_bonds_since_the_reactants": "Zn44–O158 formed, and Zn24–F131 and Zn26–F131 parted"}, {"state": "the surface after the step", "is": "a minimum", "lengths_Å": {"O146–Zn43": 1.93}, "stiff_vibrations_per_cm": [1498, 1642], "bonded_neighbours_Å": {"Zn43": "O146 1.93, F123 2.03, F87 2.05, F97 2.06, F120 2.07, F100 2.09", "O146": "C147 1.25, Zn43 1.93", "O158": "C153 1.26, Zn44 1.93"}, "bader_charges_e": {"Zn43": 1.53, "O146": -1.22, "O158": -1.23}, "gap_eV": {"r²SCAN+rVV10": 2.48, "HSE06-D3(BJ)": 3.46}, "band_edges_from_the_vacuum_eV": {"r²SCAN+rVV10": {"highest_filled": -7.19, "lowest_empty": -4.71}, "HSE06-D3(BJ)": {"highest_filled": -7.69, "lowest_empty": -4.23}}, "dipole_e_Å": -0.16, "other_bonds_since_the_reactants": "Zn44–O158 formed"}, {"state": "the leaving gas", "is": "a molecule of HF", "lengths_Å": {"H145–F131": 0.92}, "stiff_vibrations_per_cm": [4093], "bonded_neighbours_Å": {"F131": "H145 0.92", "H145": "F131 0.92"}, "bader_charges_e": {"F131": -0.72, "H145": 0.72}, "homo_lumo_gap_eV": {"r²SCAN+rVV10": 9.74, "HSE06-D3(BJ)": 10.74}}]}, "structures": {"about": "Positions in Å of the reacting groups and the atoms that hold them, with the vacuum along +z. The minima and saddles are r²SCAN+rVV10's. The slab is periodic in its plane, so two bonded atoms may be printed a cell apart.", "the path's start": "Zn24 13.26 7.81 13.96; Zn26 13.26 10.93 14.01; Zn43 9.96 6.21 13.88; Zn44 9.94 9.40 13.83; F87 9.89 6.23 11.89; F97 11.20 4.62 13.88; F100 11.20 7.83 13.86; F120 8.70 4.63 13.91; F123 8.70 7.82 13.86; F131 13.18 9.35 15.13; H145 10.34 8.02 15.94; O146 9.93 6.40 15.98; C147 8.99 6.44 16.80; C148 8.53 5.10 17.42; F149 7.23 5.08 17.68; F150 8.85 4.07 16.64; F151 9.20 4.96 18.58; C152 8.44 7.64 17.31; C153 8.98 8.83 16.93; C154 8.53 10.15 17.53; F155 7.28 10.10 17.96; F156 9.33 10.42 18.58; F157 8.66 11.15 16.66; O158 10.02 8.95 16.12; H159 7.61 7.61 18.00", "the surface after the step": "Zn24 13.25 7.62 13.69; Zn26 13.26 11.11 13.72; Zn43 9.96 6.25 13.96; Zn44 9.94 9.34 13.94; F87 9.92 6.21 11.91; F97 11.22 4.63 13.85; F100 11.31 7.83 13.68; F120 8.69 4.62 13.88; F123 8.67 7.80 13.73; O146 9.97 6.40 15.89; C147 9.14 6.66 16.79; C148 8.61 5.43 17.56; F149 7.38 5.61 18.05; F150 8.58 4.35 16.77; F151 9.43 5.16 18.59; C152 8.73 7.91 17.25; C153 9.24 9.12 16.78; C154 8.81 10.40 17.52; F155 7.62 10.30 18.10; F156 9.72 10.68 18.47; F157 8.78 11.45 16.68; O158 10.08 9.31 15.86; H159 8.00 7.94 18.05"}, "notes_on_the_results": {"doubts": ["Another proposed path, which might be lower, came to nothing in DFT. The path has a hump, at which no saddle was found.", "This path leaves the surface 0.49 eV above its lowest form, so its reaction energy, and any rise to its products, overstate what the exchange has to cost."]}, "run_times": ["search for a molecule's low forms with the learned potential OrbMol-v2, 2 runs (2 to 15 atoms): 16 to 82 s each on 8 vCPUs (AMD EPYC).", "search for the step's paths with the learned potential PET-MAD and D3(BJ) (159 atoms): 5,137 s on 16 vCPUs (AMD EPYC).", "r²SCAN+rVV10 relaxation, with the learned potential PET-MAD choosing the steps, 12 runs (144 to 159 atoms): 42 to 296 s each on 16 vCPUs (AMD EPYC, Intel Xeon).", "r²SCAN+rVV10 single point, with a search for lower electronic states, 14 runs (144 to 159 atoms): 76 to 360 s each on 16 vCPUs (AMD EPYC, Intel Xeon).", "r²SCAN+rVV10 relaxation of a molecule in the DFT code, with the learned potential PET-MAD choosing the steps, 3 runs (2 to 15 atoms): 15 to 44 s each on 8 vCPUs (AMD EPYC, Intel Xeon).", "r²SCAN+rVV10 single point of a molecule in the DFT code, with a search for lower electronic states, 4 runs (2 to 15 atoms): 14 to 38 s each on 8 vCPUs (AMD EPYC, Intel Xeon).", "r²SCAN+rVV10 search for saddles and their ends in the DFT code, with the learned potential PET-MAD choosing the steps (159 atoms): 10,430 s on 16 vCPUs (AMD EPYC).", "rev-vdW-DF2 single point of a molecule in the DFT code, with a search for lower electronic states, 3 runs (2 to 15 atoms): 14 to 22 s each on 8 vCPUs (AMD EPYC).", "RPBE single point of a molecule in the DFT code, with a search for lower electronic states, 3 runs (2 to 15 atoms): 8 to 12 s each on 8 vCPUs (AMD EPYC).", "HSE06-D3(BJ) single point of a molecule in the DFT code, with a search for lower electronic states, 2 runs (15 atoms): 17 to 19 s each on one H200.", "ωB97M-V single point of a molecule in the DFT code, with a search for lower electronic states, 2 runs (15 atoms): 18 to 22 s each on one H200.", "HSE06-D3(BJ) single point of a molecule in the DFT code, with a search for lower electronic states, 2 runs (2 atoms): 13 to 19 s each on 8 vCPUs (AMD EPYC).", "ωB97M-V single point of a molecule in the DFT code, with a search for lower electronic states, 2 runs (2 atoms): 36 to 66 s each on 8 vCPUs (AMD EPYC).", "rev-vdW-DF2 single point, with a search for lower electronic states, 3 runs (144 to 157 atoms): 45 to 65 s each on 16 vCPUs (AMD EPYC).", "RPBE single point, with a search for lower electronic states, 3 runs (144 to 157 atoms): 37 to 49 s each on 16 vCPUs (AMD EPYC).", "HSE06-D3(BJ) single point, with a search for lower electronic states (144 atoms): 18 s on one H100.", "ωB97M-V single point, with a search for lower electronic states, 3 runs (144 to 157 atoms): 36 to 62 s each on one H200.", "rev-vdW-DF2 single points on 2 structures in the DFT code, with a search for lower electronic states (159 atoms): 269 s on 16 vCPUs (Intel Xeon).", "RPBE single points on 2 structures in the DFT code, with a search for lower electronic states (159 atoms): 170 s on 16 vCPUs (AMD EPYC).", "HSE06-D3(BJ) single points on 2 structures in the DFT code, with a search for lower electronic states (159 atoms): 1,562 s on 16 vCPUs (AMD EPYC).", "ωB97M-V single points on 2 structures in the DFT code, with a search for lower electronic states (159 atoms): 9,509 s on 16 vCPUs (Intel Xeon).", "r²SCAN+rVV10 force constants by finite differences in the DFT code, 3 runs (144 to 159 atoms): 1,454 to 1,926 s each on 16 vCPUs (Intel Xeon).", "r²SCAN+rVV10 force constants by finite differences in the DFT code, 2 runs (2 to 15 atoms): 41 to 146 s each on 8 vCPUs (AMD EPYC).", "search for bound states with the learned potential PET-MAD and D3(BJ) (159 atoms): 507 s on 16 vCPUs (AMD EPYC).", "HSE06-D3(BJ) single point, with a search for lower electronic states, 2 runs (144 to 157 atoms): 18 to 20 s each on one H200.", "search for low forms with the learned potential PET-MAD and D3(BJ) (157 atoms): 1,638 s on 16 vCPUs (Intel Xeon).", "r²SCAN+rVV10 relaxation of a molecule in the DFT code, with the learned potential OrbMol-v2 choosing the steps, 2 runs (2 to 15 atoms): 12 to 27 s each on 16 vCPUs (AMD EPYC).", "r²SCAN+rVV10 single point of a molecule in the DFT code, with a search for lower electronic states (15 atoms): 29 s on 16 vCPUs (AMD EPYC).", "rev-vdW-DF2 single point of a molecule in the DFT code, with a search for lower electronic states (15 atoms): 20 s on 16 vCPUs (AMD EPYC).", "RPBE single point of a molecule in the DFT code, with a search for lower electronic states (15 atoms): 13 s on 16 vCPUs (AMD EPYC)."]}